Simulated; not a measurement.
{"formula": "Zr2Ni2Cu", "space_group": "P4/mbm", "property": "optical response and colour of a metal", "method": {"name": "r²SCAN", "program": "dft", "known_error": "In our tests on 21 metals, its reflectance near 633 nm missed the measured one by 4 percentage points in the median, but by 19 to 28 in copper, TiN and AuAl₂, and in an earlier test by 38 in VN."}, "notes": ["The spectrum is that of independent particles, without local fields or spin–orbit coupling. The free electrons' damping isn't calculated, but taken as 0.1 eV. The transitions between bands are smeared by 0.1 eV, and their lifetimes, which would smooth peaks and dips, are left out.", "A reflectance is a flat surface's at normal incidence, and the colour is that of its mirror reflection in daylight. They and ε are means over polarisations. The film is free-standing and has that mean ε, and the sunlight is AM1.5G. The sphere is far smaller than the wavelength, and a value for a range is a mean over photon energy.", "r²SCAN puts the filled d bands of Cu too high, so any transitions from them begin too low, in a true metal by some tenths of an eV.", "The lowest plasmon is taken as the first energy at which ε₁ rises through zero with an ε₂ under 2, or under 5 if that zero is sharp. The strongest peak of energy loss can lie far higher. Over 8 eV ε₁ often grazes zero, so the plasmon can be many eV wide, and another zero could have counted. Its energy hasn't been tested against measurement."], "values": {"unscreened_plasma_energy_of_free_electrons_eV": 4.11, "least_unscreened_plasma_energy_over_polarisations_eV": 3.78, "polarisation_of_plasmon_and_onset": "along c", "lowest_plasmon_eV": 15.15, "interband_onset_eV": null, "reflectance_percent": {"450 nm": 53, "550 nm": 55, "633 nm": 56, "650 nm": 58}, "permittivity_at_633_nm": {"ε1": -1.4, "ε2": 22}, "interband_ε2": {"0.5 eV": 73, "0.75 eV": 56, "1 eV": 34, "1.25 eV": 25, "1.5 eV": 21, "2 eV": 21, "3 eV": 17, "5 eV": 8.2}, "plasmonic_quality_−ε1/ε2_at_633_nm": 0.06, "colour_CIELAB": {"L*": 79, "a*": 0, "b*": 1, "C*": 1}, "sunlight_absorbed_by_an_opaque_piece_percent": 40, "daylight_through_a_10_nm_film_percent": 21, "width_of_hyperbolic_range_eV": 0.0, "absorption_of_a_small_sphere_in_water_um2_per_um3": {"400 to 700 nm": 13, "700 to 1350 nm": 5.3}, "mean_interband_ε2_from_800_to_2500_nm": 38}, "structure": {"cell": {"a": 6.874, "c": 3.312}, "sites": [["Zr", "4g", 0.1764, 0.6764, 0], ["Ni", "4h", 0.3742, 0.8742, 0.5], ["Cu", "2b", 0, 0, 0.5]], "relaxed_in": "r²SCAN", "starting_structure": "a calculated one from the Alexandria database"}, "ground_state": {"method": "r²SCAN", "program": "dft", "energy_above_hull_meV_per_atom": 57, "magnetic_order": "none"}, "notes_on_the_results": {"notes": ["The free electrons' plasma energy is 4.11 eV (3.8 across c and 4.7 along c). The plasmon is given for light polarised along c, where the crystal conducts best. That polarisation's ε₁ first rises through zero at 1.51 eV, but with an ε₂ of 24 that is too damped to count as a plasmon. The lowest zero that is sharp, or has little loss, is the plasmon at 15.15 eV.", "For light polarised along c, the ε₂ of the transitions between bands is already over 1 at 0.3 eV, the lowest energy that is looked at, so no onset is given. A clear window, in which it stays under 1 just above the plasmon, is looked for only where the plasmon lies under 5 eV.", "At 633 nm, depending on the polarisation, it reflects 57% across c and 55% along c, a contrast of 3 points by the unrounded values.", "The absorption of a small sphere of it in water has no strong, clear peak between 0.5 and 5 eV, but rises to 64 μm² per μm³ by 5 eV. The sphere's plasmon needs ε₁ near −3.5 and a small ε₂.", "From 2.00 eV to 2.43 eV, ε₁ is negative for one polarisation and positive for another, and that is the widest of several such stretches. But to count as hyperbolic it has to be larger in size than ε₂ in both, and no such range is 0.05 eV wide. Within that stretch it comes nearest at 2.29 eV, where ε is −2.2 + 19i across c and 2.7 + 24i along c.", "The remaining notes are on the crystal's structure and ground state.", "Another structure of this formula, one from Alexandria in space group Immm, lies 17 meV per atom below the crystal."]}, "run_times": {"this_property": ["r²SCAN single point with independent-particle optics (10 atoms, 400 k-points, 200-point k-mesh for the optics, 170 bands, k·p interpolation between the k-points): 2.8 min on 4 vCPUs (Intel Xeon)."]}}